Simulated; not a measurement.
{"formula": "LaFe2In", "space_group": "Pmma", "property": "orbital make-up of the electronic states", "method": {"name": "r²SCAN, with Löwdin's projections of the states", "program": "our DFT code", "known_error": "In our tests on 61 crystals, our DFT code and VASP agreed within 0.05 eV on a centre and 1 point on a share nine times in ten, but another choice of orbitals often changes a share by 10 to 60% of itself, and typically moves a centre by 0.1 eV, or by 0.3 for an early metal's d and 0.7 for a metal's p."}, "notes": ["Our DFT code projects the states on free atoms' orbitals, made orthogonal by Löwdin's method, and our own script averages over energy, so counts and shares are approximate.", "A shell's centre is the mean energy of the middle 80% of its filled states, over all its element's atoms, and its marks are the means around their 10% and 90% points. Its count includes its share of the bonds, so a formally empty shell has one too.", "Energies are from the Fermi level, and states are counted down to −12 eV, or −17 for La 5d, In 5s and In 5p. A shell may have gaps between its marks, so its centre is a mean and needn't be a level. Weight in a distant band can pull a mark far out, and the centre too.", "Densities of states are of both spins, and are converged to about 5%, except beside narrow peaks and in dips. Those at the Fermi level are averaged over about 0.1 eV, so beside a steep edge they take in its tail.", "The rest of the states lies in shells that aren't named, such as most elements' outer s, or in no orbital, as between the atoms. Most metals' empty p shells aren't projected on, so their neighbours' counts and shares take in part of that weight.", "The d shell of La is wide enough to take in part of the neighbours' states, so its weight in the filled states and at the Fermi level can be too high.", "The f shell of La is empty in the free atom, so its count is mixed in from other states, and its weight in the filled states and at the Fermi level depends much on the projection.", "These states are calculated without spin–orbit coupling, which would split In 5p.", "The remaining notes are on the crystal's structure and ground state.", "r²SCAN puts the magnetic metals Cr, Fe and Co too low in energy beside many of their compounds, so one that has been made can seem unstable, most of all where that element is among its competing phases.", "r²SCAN can give a metal moments that are too large, or that the real one lacks, and can choose the wrong order."], "caution": "The crystal's structure or ground state is in some doubt; see the notes after the results.", "structure": {"cell": {"a": 5.319, "b": 4.079, "c": 7.645}, "sites": [["La", "2e", 0.25, 0, 0.3088], ["Fe", "2b", 0, 0.5, 0], ["Fe", "2e", 0.25, 0, 0.9283], ["In", "2f", 0.25, 0.5, 0.6804]], "relaxed_in": "r²SCAN", "starting_structure": "a calculated one from the Alexandria database"}, "values": {"filled_shells": {"La 5d": {"electrons_per_atom": 2.3, "centre_eV": -2.06, "lower_mark_eV": -5.3, "upper_mark_eV": -0.4}, "La 4f": {"electrons_per_atom": 0.2, "centre_eV": -1.3, "lower_mark_eV": -3.6, "upper_mark_eV": -0.2}, "Fe 3d": {"electrons_per_atom": 6.7, "centre_eV": -2.36, "lower_mark_eV": -4.0, "upper_mark_eV": -0.7}, "In 5s": {"electrons_per_atom": 1.2, "centre_eV": -5.74, "lower_mark_eV": -7.1, "upper_mark_eV": -2.6}, "In 5p": {"electrons_per_atom": 2.2, "centre_eV": -2.05, "lower_mark_eV": -4.8, "upper_mark_eV": -0.5}}, "states_at_the_fermi_level_per_eV_per_atom": 0.78, "mean_states_per_eV_per_atom_in_ranges_from_the_fermi_level": {"−1.5 to 0 eV": 1.05, "−0.3 to 0 eV": 0.76, "0 to 0.3 eV": 0.65, "0 to 1.5 eV": 0.79}, "shares_at_the_fermi_level_percent": {"Fe 3d": 49, "La 5d": 23, "In 5p": 13, "La 4f": 3, "In 5s": 2, "the rest": 11}, "states_at_the_fermi_level_per_eV_per_atom_of_its_element": {"La 5d": 0.71, "La 4f": 0.091, "Fe 3d": 0.77, "In 5s": 0.048, "In 5p": 0.4}}, "ground_state": {"method": "r²SCAN", "program": "our DFT code", "energy_above_hull_meV_per_atom": 159, "magnetic_order": "ferromagnetic", "kind_of_order_is_decided_in_this_method": false}, "notes_on_the_results": {"notes": ["Within 1.5 eV of the Fermi level the density of states, per eV and atom and averaged over about 0.1 eV, is highest (1.62) at −0.90 eV. Within 1.5 eV of the Fermi level it is lowest (0.60) at −0.30 eV.", "The remaining notes are on the crystal's structure and ground state.", "The magnetic order is undecided, since the lowest states are too close to rank with confidence."]}, "run_times": {"this_property": ["Our DFT code, r²SCAN single point with density of states (8 atoms, 315 k-points, 1,872-point k-mesh for the density of states, spin-polarised): 42 s on 16 vCPUs (AMD EPYC)."]}}